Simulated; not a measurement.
{"formula": "Ti5B6", "space_group": "Cmmm", "property": "shifts of the vibrations at Γ with pressure", "method": {"name": "harmonic modes at Γ, from force constants by perturbation theory in r²SCAN, in cells with 2% less and more volume, with the shape and atoms relaxed", "program": "The DFT code, with our own scripts for the modes and their slopes", "known_error": "In our only test on a metal, Sb, the slope was nearly twice the measured one, while in 14 insulators without moments, half of 62 measured slopes, all under 10 cm⁻¹ per GPa, were met within 0.4."}, "notes": ["A Grüneisen parameter is −d ln ν/d ln V, and a slope is that times the frequency over the bulk modulus, both at zero pressure and 0 K.", "In our tests on 20 non-magnetic metals in r²SCAN, 1.5 times the k-points along each axis changed the highest line's Grüneisen parameter by 3% or less in 18, and by 10 and 14% in the other two.", "In our tests, two codes' Grüneisen parameters differed by up to 0.15 for lines above 170 cm⁻¹, and mostly by up to 0.4 for those from 90 to 150, and none under 90 was compared.", "The k-points can move a metal's low modes far: in our tests a denser mesh raised one by half in one metal, and made a large imaginary one real in another."], "caution": "Some of these results are doubtful; see the notes after them.", "structure": {"cell": {"a": 3.037, "b": 22.204, "c": 3.265}, "sites": [["Ti", "2a", 0, 0, 0], ["Ti", "4i", 0, 0.3857, 0], ["Ti", "4j", 0, 0.1948, 0.5], ["B", "4i", 0, 0.2722, 0], ["B", "4j", 0, 0.0816, 0.5], ["B", "4j", 0, 0.4603, 0.5]], "relaxed_in": "r²SCAN", "starting_structure": "a calculated one, made by putting other elements into a structure from the Materials Project or the Crystallography Open Database and relaxing it with the learned potential PET-OMat"}, "values": {"highest_mode_slope_cm-1_per_GPa": 4.8, "highest_mode_gruneisen_parameter": 1.3, "least_gruneisen_parameter_of_modes_from_50_cm-1": 0.83, "modes": [{"frequency_cm-1": 178, "symmetry": "B1u", "allowed_in": "infrared", "gruneisen_parameter": 1.06, "slope_cm-1_per_GPa": 0.8, "kinetic_energy_and_motion": "Ti 79%, B 21%"}, {"frequency_cm-1": 182, "symmetry": "B3u", "allowed_in": "infrared", "gruneisen_parameter": 0.83, "slope_cm-1_per_GPa": 0.7, "kinetic_energy_and_motion": "Ti 77%, B 23%"}, {"frequency_cm-1": 203, "symmetry": "B1g", "allowed_in": "Raman", "gruneisen_parameter": 0.97, "slope_cm-1_per_GPa": 0.9, "kinetic_energy_and_motion": "Ti 91%"}, {"frequency_cm-1": 208, "symmetry": "B3g", "allowed_in": "Raman", "gruneisen_parameter": 1.22, "slope_cm-1_per_GPa": 1.1, "kinetic_energy_and_motion": "Ti 88%"}, {"frequency_cm-1": 251, "symmetry": "B2u", "allowed_in": "infrared", "gruneisen_parameter": 1.96, "slope_cm-1_per_GPa": 2.2, "kinetic_energy_and_motion": "Ti 87%"}, {"frequency_cm-1": 269, "symmetry": "Ag", "allowed_in": "Raman", "gruneisen_parameter": 1.38, "slope_cm-1_per_GPa": 1.6, "kinetic_energy_and_motion": "Ti 98%"}, {"frequency_cm-1": 298, "symmetry": "B3u", "allowed_in": "infrared", "gruneisen_parameter": 1.25, "slope_cm-1_per_GPa": 1.7, "kinetic_energy_and_motion": "Ti 98%"}, {"frequency_cm-1": 305, "symmetry": "B1g", "allowed_in": "Raman", "gruneisen_parameter": 1.14, "slope_cm-1_per_GPa": 1.6, "kinetic_energy_and_motion": "Ti 97%"}, {"frequency_cm-1": 307, "symmetry": "B3g", "allowed_in": "Raman", "gruneisen_parameter": 1.4, "slope_cm-1_per_GPa": 1.9, "kinetic_energy_and_motion": "Ti 97%"}, {"frequency_cm-1": 310, "symmetry": "B1u", "allowed_in": "infrared", "gruneisen_parameter": 1.47, "slope_cm-1_per_GPa": 2.0, "kinetic_energy_and_motion": "Ti 97%"}, {"frequency_cm-1": 327, "symmetry": "Ag", "allowed_in": "Raman", "gruneisen_parameter": 1.76, "slope_cm-1_per_GPa": 2.6, "kinetic_energy_and_motion": "Ti 98%"}, {"frequency_cm-1": 327, "symmetry": "B2u", "allowed_in": "infrared", "gruneisen_parameter": 1.62, "slope_cm-1_per_GPa": 2.4, "kinetic_energy_and_motion": "Ti 99%"}, {"frequency_cm-1": 468, "symmetry": "B2u", "allowed_in": "infrared", "gruneisen_parameter": 1.49, "slope_cm-1_per_GPa": 3.1, "kinetic_energy_and_motion": "B 86%"}, {"frequency_cm-1": 483, "symmetry": "B2u", "allowed_in": "infrared", "gruneisen_parameter": 1.58, "slope_cm-1_per_GPa": 3.4, "kinetic_energy_and_motion": "B 79%, Ti 21%"}, {"frequency_cm-1": 493, "symmetry": "B3u", "allowed_in": "infrared", "gruneisen_parameter": 1.37, "slope_cm-1_per_GPa": 3.0, "kinetic_energy_and_motion": "B 75%, Ti 25%"}, {"frequency_cm-1": 499, "symmetry": "B3u", "allowed_in": "infrared", "gruneisen_parameter": 1.35, "slope_cm-1_per_GPa": 3.0, "kinetic_energy_and_motion": "B 81%, Ti 19%"}, {"frequency_cm-1": 509, "symmetry": "B1g", "allowed_in": "Raman", "gruneisen_parameter": 1.09, "slope_cm-1_per_GPa": 2.5, "kinetic_energy_and_motion": "B 89%"}, {"frequency_cm-1": 528, "symmetry": "B1u", "allowed_in": "infrared", "gruneisen_parameter": 1.6, "slope_cm-1_per_GPa": 3.8, "kinetic_energy_and_motion": "B 76%, Ti 24%"}, {"frequency_cm-1": 531, "symmetry": "B3g", "allowed_in": "Raman", "gruneisen_parameter": 1.5, "slope_cm-1_per_GPa": 3.5, "kinetic_energy_and_motion": "B 86%"}, {"frequency_cm-1": 549, "symmetry": "B1u", "allowed_in": "infrared", "gruneisen_parameter": 1.5, "slope_cm-1_per_GPa": 3.7, "kinetic_energy_and_motion": "B 81%, Ti 19%"}, {"frequency_cm-1": 557, "symmetry": "Ag", "allowed_in": "Raman", "gruneisen_parameter": 1.36, "slope_cm-1_per_GPa": 3.4, "kinetic_energy_and_motion": "B 98%"}, {"frequency_cm-1": 561, "symmetry": "B1u", "allowed_in": "infrared", "gruneisen_parameter": 1.15, "slope_cm-1_per_GPa": 2.9, "kinetic_energy_and_motion": "B 98%"}, {"frequency_cm-1": 571, "symmetry": "B3g", "allowed_in": "Raman", "gruneisen_parameter": 1.05, "slope_cm-1_per_GPa": 2.7, "kinetic_energy_and_motion": "B 100%"}, {"frequency_cm-1": 581, "symmetry": "B3g", "allowed_in": "Raman", "gruneisen_parameter": 1.22, "slope_cm-1_per_GPa": 3.2, "kinetic_energy_and_motion": "B 99%"}, {"frequency_cm-1": 653, "symmetry": "Ag", "allowed_in": "Raman", "gruneisen_parameter": 1.29, "slope_cm-1_per_GPa": 3.7, "kinetic_energy_and_motion": "B 98%; stretches B–B"}, {"frequency_cm-1": 724, "symmetry": "B2u", "allowed_in": "infrared", "gruneisen_parameter": 1.02, "slope_cm-1_per_GPa": 3.3, "kinetic_energy_and_motion": "B 99%; stretches B–B"}, {"frequency_cm-1": 765, "symmetry": "B1g", "allowed_in": "Raman", "gruneisen_parameter": 1.2, "slope_cm-1_per_GPa": 4.1, "kinetic_energy_and_motion": "B 99%; stretches B–B"}, {"frequency_cm-1": 797, "symmetry": "B3u", "allowed_in": "infrared", "gruneisen_parameter": 1.35, "slope_cm-1_per_GPa": 4.8, "kinetic_energy_and_motion": "B 99%; stretches B–B"}, {"frequency_cm-1": 822, "symmetry": "B1g", "allowed_in": "Raman", "gruneisen_parameter": 1.27, "slope_cm-1_per_GPa": 4.7, "kinetic_energy_and_motion": "B 99%; stretches B–B"}, {"frequency_cm-1": 840, "symmetry": "Ag", "allowed_in": "Raman", "gruneisen_parameter": 1.3, "slope_cm-1_per_GPa": 4.8, "kinetic_energy_and_motion": "B 99%; stretches B–B"}], "bulk_modulus_GPa": 225, "percent_change_of_axes_for_1_percent_of_volume": {"a": 0.3, "b": 0.34, "c": 0.36}}, "ground_state": {"method": "r²SCAN", "program": "dft", "energy_above_hull_meV_per_atom": 3, "magnetic_order": "none"}, "notes_on_the_results": {"notes": ["If it's really a metal, free electrons largely hide the infrared lines.", "A separate calculation of its harmonic spectrum, by frozen waves, found no imaginary mode at its own wavevectors."]}, "run_times": {"this_property": ["r²SCAN relaxation in a fixed cell, 6 runs (11 atoms, 960 k-points): from 9 s (1 step) to 28 s (4 steps) on 16 vCPUs, summing to 1.8 min.", "r²SCAN DFPT Γ-point phonons with their ground state, 3 runs (11 atoms, 960 k-points): 13 to 25 min each on 16 vCPUs, summing to 51 min.", "Together these used 14 vCPU-hours."]}}